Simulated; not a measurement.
{"formula": "NaFe(PO4)F", "space_group": "Pbcn", "property": "magnetic ordering temperature, exchange couplings and magnons", "method": {"name": "r²SCAN+U (U = 2.5 eV on Fe) fit to collinear orders' energies, with a classical Monte Carlo", "program": "The DFT code and UppASD 6.0.2", "known_error": "On oxides and fluorides with a U it was mostly too low, and came within a quarter of the measured ordering temperature for 7 of 9 in our first test but only 1 of 11 in a second, where it gave 0.1 to 2 times the measured one, and it was far too high for a ferromagnetic iodide."}, "notes": ["The couplings are from the energies of collinear orders, with the relaxed crystal held. 12 runs were made, in cells of up to 128 atoms. The k-meshes have 6 to 12 points.", "The Curie–Weiss temperature is much rougher than an ordering temperature, and can have the wrong sign where couplings compete.", "A coupling's neighbours are the number of such pairs that an atom of its first site has, on average.", "With the same couplings, quantum spins S would have mean-field and Curie–Weiss temperatures (S + 1)/S times as large as these classical ones.", "With a U the couplings and magnons may still be too strong. Classical spins order too low, which can hide that in the temperature.", "The remaining notes are on the crystal's structure and ground state.", "A real form can lie above another if it is made at high pressure or temperature. DFT can also misrank two forms, as r²SCAN puts rutile above anatase, and hcp Co above bcc.", "In our tests on oxides, the gap in r²SCAN with a U missed measured ones by 0.5 eV on average, and was about as often too wide as too narrow.", "r²SCAN+U can choose the wrong magnetic order, or give one to a crystal that really has none."], "caution": "Some of these results are doubtful; see the notes after them.", "values": {"neel_temperature_K": 22, "mean_field_temperature_K": 80, "curie_weiss_temperature_K": -64, "model_keeps_the_order": true, "magnon_bandwidth_meV": 8.9, "fastest_magnon_speed_km_per_s": 2.6, "mean_spins_with_what_they_induce_μB": {"Fe": 5.0}, "chief_couplings": [{"pair": "Fe–Fe", "distance_Å": 2.89, "neighbours": 1, "spins": "parallel", "J_meV": 3.3}, {"pair": "Fe–Fe", "distance_Å": 3.46, "neighbours": 1, "spins": "opposed", "J_meV": -12.2}, {"pair": "Fe–Fe", "distance_Å": 4.44, "neighbours": 1, "spins": "parallel", "J_meV": -0.04}, {"pair": "Fe–Fe", "distance_Å": 4.82, "neighbours": 1, "spins": "opposed", "J_meV": -5.4}, {"pair": "Fe–Fe", "distance_Å": 5.09, "neighbours": 2, "spins": "opposed", "J_meV": -0.5}, {"pair": "Fe–Fe", "distance_Å": 5.73, "neighbours": 2, "spins": "parallel", "J_meV": -0.5}]}, "structure": {"cell": {"a": 5.091, "b": 14.116, "c": 11.387}, "sites": [["Na", "8d", 0.2407, 0.2524, 0.1591], ["Fe", "8d", 0.2155, 0.0218, 0.6672], ["P", "8d", 0.1995, 0.3882, 0.9049], ["O", "8d", 0.0959, 0.411, 0.6173], ["O", "8d", 0.1441, 0.0299, 0.345], ["O", "8d", 0.2304, 0.2073, 0.3567], ["O", "8d", 0.2546, 0.3926, 0.038], ["F", "4c", 0, 0.4126, 0.25], ["F", "4c", 0, 0.8763, 0.25]], "relaxed_in": "r²SCAN+U (U = 2.5 eV on Fe)", "starting_structure": "a measured one from the Crystallography Open Database"}, "ground_state": {"method": "r²SCAN+U", "program": "dft", "energy_above_hull_meV_per_atom": 48, "magnetic_order": "antiferromagnetic"}, "notes_on_the_results": {"notes": ["They are fitted to E = −Σ J e·e over pairs of unit vectors, so a positive J favours parallel spins. There are 7 couplings, out to 7.1 Å, which take in those of longer bonds. Of the couplings, 1 is too small to tell from none, and taken as none. The fit misses the energies by 0.01 meV per spin, where those energies span 21 meV per spin.", "All of one atom's couplings add up to: Fe +20.7 meV. In such a sum each counts as positive where it favours this order. In the model, parallel spins lie 19 meV per spin above this order, with the structure held.", "In the model this order is stable against every small turn, so no spiral, canting or other order lies lower.", "In one direction its order has next to no stiffness, since its layers or chains are hardly coupled or since couplings cancel, and a lone layer or chain of such spins never quite orders. So the Monte Carlo's figure is only an estimate: the temperature at which the order spreads across the finite sample that was simulated, or across one of its layers. Whether and where the real crystal orders would depend on its anisotropy and on quantum fluctuations, which are left out.", "The magnons are from linear spin-wave theory without anisotropy. The long waves' speed in the slowest direction couldn't be settled.", "The remaining notes are on the crystal's structure and ground state.", "The crystal lies 48 meV per atom above another structure of this formula, one from our own calculations in space group C2/c."]}, "run_times": {"this_property": ["r²SCAN+U single point, 12 runs (spin-polarised): from 17 s (64 atoms, 12 k-points) to 34 s (128 atoms, 6 k-points) on 16 vCPUs (AMD EPYC), summing to 5.2 min.", "UppASD, classical Heisenberg Monte Carlo temperature scan with the model's ground state and spin waves (16 spins and 64 couplings per cell, supercells of some thousands of spins): 45 s on 16 vCPUs (Intel Xeon).", "Together these used 96 vCPU-minutes."]}}